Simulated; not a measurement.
{"step": "CH3CHCH2* → CH3CHCH* + H*", "face": "Mo(110)", "about": "Part of a network of reactions for the thermal atomic layer deposition of Mo on itself. The slab was cut from the crystal at rev-vdW-DF2's lattice (a = 3.149 Å), and is 6.7 Å thick, with its lowest 50% of atoms held. In rev-vdW-DF2's tests of this slab with Cl, CO and an adatom, a finer k-mesh than the energies' moved an energy of adsorption by up to 0.03 eV (1.5%), a wider cell (where the site was the same) by 0.02 eV (0.8%), and more held layers by 0.02 eV (0.9%), where the percentages are of those energies' mean size. ", "method": "Plane-wave PAW DFT in our DFT code. rev-vdW-DF2 made the structures and vibrations, from starts that learned potentials proposed, and r²SCAN+rVV10, optB88-vdW and RPBE are single points on those structures. optB88-vdW is close kin to rev-vdW-DF2, so their agreement shows little, and RPBE has no dispersion, so it binds large fragments too weakly. A star marks what is adsorbed. Each fragment is alone in its cell on a clean face, where a film that grows is crowded and rough. Energies are electronic, with no zero-point energy unless they say so. The slab is Mo64, with its lowest 32 atoms held, in a cell of 1.12 nm² by 25 Å, with a dipole correction. Its k-mesh is 2×2 shifted for structures and 3×3 for energies, which are extrapolated from a Gaussian smearing of 0.2 eV. Each energy had a search for lower electronic states. rev-vdW-DF2's also tested for a magnet, and the other methods have spin only where it found one. Wavenumbers are with the slab held still, so by the reduced mass the stretch of a bond to one of its atoms is too low, by up to about half where that atom is much the lighter. Reactants and products are each at their lowest found, and apart, from runs that aren't among those timed here. Free molecules and solids were relaxed in rev-vdW-DF2 too, in cells and meshes of their own, and each method has one cutoff for them and the slab. Atoms count as bonded within 1.22 times the sum of their covalent radii plus 0.1 Å, and hollows of different stacking aren't told apart.", "search": "The learned potential PET-MAD began 18 scans and 40 guesses with the bonds half made, and refined the lowest, which it also tried at 24 other places. DFT tried 3 of the lowest paths, and a lower one may exist. Moves between sites and conformers are taken to be faster than the step. One calculator jumped between all these structures, which is the likely cause of any warning on its trajectory's energy.", "known_errors": ["Against 15 barriers of small molecules on Ru, Rh, Ir and NiAl, derived from measurements (three are those of functionals that match molecular beams, one of them RPBE), the mean absolute error was 0.41 eV (46% of the mean size) in rev-vdW-DF2, 0.50 (55%) in r²SCAN+rVV10, 0.35 (39%) in optB88-vdW and 0.16 (18%) in RPBE. On average rev-vdW-DF2 put the 7 from the gas 0.56 eV (77%) too low, the 5 splittings on the surface 0.29 eV (31%) too low and the 3 recombinations 0.28 eV (22%) too high. In rev-vdW-DF2, 29 differences between them of over 0.2 eV (0.87 on average) were 58% off, and 86% had the right sign. So rev-vdW-DF2 missed our pass mark (0.2 eV and 25%, with differences under 50% off and 85% right in sign). RPBE met it. Trends between faces are barely tested. No measured case had a halogen, a precursor or a large ligand, or was on Mo or a silicide.", "A random 162 steps were searched again on PET-MAD alone, about three times as hard and from another seed. In rev-vdW-DF2 its top was over 0.1 eV lower (about 14% of a typical barrier) in 24, and that much higher in 11. Only 10 of the lower ones were converged saddles that lead to the products, and those were at most 0.5 eV lower.", "As a test of the program alone, VASP made r²SCAN+rVV10 single points on the same structures for 1099 steps of smaller fragments without spin. Its barriers differed from our DFT code's by a mean 0.004 eV (0.6% of their mean size), and by at most 0.03."], "outcome": "The top is a saddle that was converged on DFT's forces, with a negative curvature along its mode. DFT relaxations from its two sides gave the structures before and after it. Those could stop at 0.05 eV/Å, so either may be a shelf and no true minimum.", "top_above_the_reactants_eV": {"rev-vdW-DF2": 0.4, "r²SCAN+rVV10": 0.43, "optB88-vdW": 0.44, "RPBE": 0.43, "range": "0.04 eV, 9% of their mean size (0.04 eV without RPBE)"}, "top_above_the_free_molecule_eV": {"rev-vdW-DF2": -1.33, "r²SCAN+rVV10": -1.54, "optB88-vdW": -1.19, "RPBE": -0.29, "range": "1.25 eV, 115% of their mean size (0.35 eV without RPBE)", "signs": "agree"}, "reaction_energy_eV": {"rev-vdW-DF2": -0.51, "r²SCAN+rVV10": -0.56, "optB88-vdW": -0.48, "RPBE": -0.47, "range": "0.09 eV, 18% of their mean size (0.08 eV without RPBE)", "signs": "agree"}, "rates": {"about": "By transition-state theory, at kT/h over the highest in free energy of the top and the two sides, with no tunnelling, diffusion or count of equivalent paths. Where two fragments meet, a constant is per site, and is to be multiplied by both coverages. The adsorbate's atoms vibrate harmonically on a rigid slab, with imaginary modes and those under 50 cm⁻¹ raised to that, which understates the entropy of what is loosely bound.", "°C": [200, 300, 400], "forward": {"rev-vdW-DF2_zero_point_change_to_the_top_eV": -0.15, "rev-vdW-DF2_prefactor_over_the_top_at_300_°C_per_s": "1.1e+13", "log10_rate_constant_per_s": {"rev-vdW-DF2": [10.2, 10.8, 11.2], "r²SCAN+rVV10": [9.9, 10.5, 11.0], "optB88-vdW": [9.8, 10.5, 10.9], "RPBE": [10.0, 10.6, 11.0], "range": [0.4, 0.3, 0.3], "range_without_RPBE": [0.4, 0.3, 0.3]}}, "backward": {"rev-vdW-DF2_zero_point_change_to_the_top_eV": -0.01, "rev-vdW-DF2_prefactor_over_the_top_at_300_°C_per_s": "8.0e+12", "log10_rate_constant_per_s": {"rev-vdW-DF2": [3.2, 5.0, 6.2], "r²SCAN+rVV10": [2.4, 4.2, 5.6], "optB88-vdW": [3.2, 4.9, 6.2], "RPBE": [3.4, 5.1, 6.3], "range": [1.0, 0.9, 0.7], "range_without_RPBE": [0.8, 0.8, 0.6]}}, "from_the_gas": {"about": "Of an ideal gas that is trapped at every collision, and then either leaves or takes this step, on 15 sites a nm².", "collisions_per_site_and_s_at_10_Pa": [12000.0, 11000.0, 10000.0], "log10_chance_per_collision": {"rev-vdW-DF2": [0.0, 0.0, 0.0], "r²SCAN+rVV10": [0.0, 0.0, 0.0], "optB88-vdW": [0.0, 0.0, 0.0], "RPBE": [-0.3, -0.8, -1.2], "range": [0.3, 0.8, 1.2], "range_without_RPBE": [0.0, 0.0, 0.0]}}}, "in_rev-vdW-DF2": {"apart": {"CH3CHCH2*": "C to 3 Mo; H to 1 Mo (×2); C to 2 Mo", "CH3CHCH*": "C to 3 Mo; C to 2 Mo; H to 1 Mo", "H*": "H to 3 Mo"}, "along_the_path": {"before": {"eV_against_the_top_on_the_structures_mesh": -0.4, "parting_C1–H3_Å": 1.16, "bonded": "C to 3 Mo; H to 1 Mo (×2); C to 2 Mo"}, "top": {"eV_against_the_top_on_the_structures_mesh": 0.0, "parting_C1–H3_Å": 1.61, "bonded": "C to 3 Mo; H to 1 Mo (×2); C to 2 Mo"}, "after": {"eV_against_the_top_on_the_structures_mesh": -0.92, "parting_C1–H3_Å": 3.16, "bonded": "C to 3 Mo; H to 3 Mo; C to 2 Mo; H to 1 Mo"}}, "at_the_top": {"bonds_to_the_slab_Å": {"C1–Mo(s)": [2.23, 2.31, 2.33], "H3–Mo(s)": [1.79], "C4–Mo(s)": [2.21, 2.45], "H5–Mo(s)": [2.02]}, "own_bonds_Å": {"C1–H2": 1.11, "C1–C4": 1.49, "C4–H5": 1.16, "C4–C6": 1.52, "C6–H7": 1.1, "C6–H8": 1.1, "C6–H9": 1.1}, "bader_charge_e": -0.99, "bader_charges_e": {"C1": -0.57, "H2": 0.05, "H3": -0.17, "C4": -0.3, "H5": -0.06, "C6": 0.03, "H7": 0.01, "H8": 0.01, "H9": 0.0}, "work_function_eV": {"clean": 4.84, "with_it": 4.44}, "d_band_centre_of_the_bonded_atoms_when_clean_eV": -0.21, "largest_move_of_a_slab_atom_Å": 0.12, "wavenumbers_cm-1": "940i 108 138 190 229 281 355 387 469 503 782 870 968 979 1012 1080 1116 1305 1345 1424 1429 1651 2301 2887 2914 2979 3009", "structure_Å": "C1 0.00 0.00 1.60; H2 -0.57 0.52 2.40; H3 -0.95 -1.29 1.74; C4 1.44 -0.23 1.90; H5 1.68 -1.36 1.96; C6 2.02 0.38 3.18; H7 3.12 0.26 3.20; H8 1.79 1.46 3.23; H9 1.61 -0.11 4.07; Mo(s) -0.42 -1.54 0.05; Mo(s) -1.29 1.10 0.02; Mo(s) 1.43 1.00 0.06; Mo(s) 2.43 -1.54 0.09"}}, "notes": ["No barrier was sought between the gas and its adsorbed state."], "run_times": ["a search for a fragment's poses with the learned potential PET-MAD (73 atoms): 109 s on 16 vCPUs (AMD EPYC).", "a search for a step's saddles with the learned potential PET-MAD (73 atoms): 515 s on 16 vCPUs (AMD EPYC).", "rev-vdW-DF2 search for a saddle and its ends in our DFT code, with the learned potential PET-MAD choosing the steps (73 atoms): 722 s on 16 vCPUs (AMD EPYC).", "rev-vdW-DF2 relaxation of a slab in our DFT code (64 atoms): 29 s on 16 vCPUs (AMD EPYC).", "rev-vdW-DF2 single point on a slab in our DFT code, with a search for lower electronic states, 3 runs (64 to 73 atoms): 20 to 281 s each on 16 vCPUs (AMD EPYC).", "r²SCAN+rVV10 single point on a slab in our DFT code, with a search for lower electronic states, 2 runs (64 to 73 atoms): 144 to 166 s each on 16 vCPUs (AMD EPYC).", "optB88-vdW single point on a slab in our DFT code, with a search for lower electronic states, 2 runs (64 to 73 atoms): 41 to 71 s each on 16 vCPUs (AMD EPYC).", "RPBE single point on a slab in our DFT code, with a search for lower electronic states, 2 runs (64 to 73 atoms): 34 to 45 s each on 16 vCPUs (AMD EPYC).", "rev-vdW-DF2 force constants of an adsorbate by finite differences in our DFT code, 2 runs (73 atoms): 307 to 413 s each on 16 vCPUs (AMD EPYC)."]}